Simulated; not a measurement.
{"reaction": "GeH3(vinyl) → GeH2 + C2H4", "what": "Reductive elimination of H–vinyl from vinylgermane, in the gas", "ligands": {"vinyl": "vinyl"}, "about": "Each species is calculated as one uncharged molecule in vacuum, in its lowest form found, whatever its form in a real solid, liquid or vapour. Molecules are chosen to fill series, and some have never been made.", "series": ["Reductive elimination of H–vinyl from MH3(vinyl), in the gas", "Reductive elimination of H–X from GeH3X, in the gas"], "method": {"program": "The DFT code, in Gaussian basis sets, with all electrons and scalar relativity (X2C).", "structures": "Shapes, conformers and spins were searched with the learned potential OrbMol-v2. The lowest few of each spin were then relaxed in PBE0-D3(BJ), which also gave the harmonic vibrations. That used x2c-TZVPPall on C and H, and the energies' basis on other atoms.", "energies": "Single points on those structures, each with a search for lower electronic states, in x2c-TZVPPall (quadruple zeta from K on) with added diffuse functions, and with no counterpoise correction. Open shells are unrestricted, and so is a singlet where that lowers it. Each species has the spin that is lowest in ωB97M-V, which is the main method. ωB97M(2) is a double hybrid.", "CCSD(T)": "On restricted Hartree–Fock orbitals, in x2c-TZVPPall, plus MP2's change on going to x2c-QZVPPall with added diffuse functions. Hf to Hg instead have cc-pwCVTZ-PP and cc-pwCVQZ-PP, with core potentials. The valence is correlated, with any shells just under it, and the rest is frozen. It isn't extrapolated to a complete basis.", "thermal_terms": "An ideal gas at 1 bar, of rigid rotors with PBE0-D3(BJ)'s unscaled harmonic vibrations. The entropy of modes under about 100 cm⁻¹ is damped by Grimme's formula. Only one conformer counts, so entropies and free energies of floppy molecules are rough. All the methods share these terms, and the spin–orbit shift.", "charges_and_bond_orders": "Intrinsic charges and spin populations come from the DFT code's own form of intrinsic atomic orbitals, and bond orders are Wiberg–Mayer indices in similar orbitals.", "spin_orbit_coupling": "Only degenerate radicals' first-order lowering is counted, from their PBE0 orbitals, or for a free atom from the DFT code's built-in PBE atom."}, "check_against_measurements": "This reaction counts as unchecked, as the check had too few cases like it. On 16 measured enthalpies of reductive elimination (of H2, CH4, SiH4 or a halogen, mostly from groups 13 and 14), ωB97M-V is off by a mean of 11 kJ/mol (3.7%), and passes the marks that were set beforehand.", "check_of_the_search": "Of 139 random reactions that were searched again, with 2.5 times the effort and other random starts, 0 of 263 species and 2 of 32 saddles came out over 4 kJ/mol lower. The largest fall in a barrier was 41 kJ/mol (13%). The reaction enthalpies moved by a mean of 0.1 kJ/mol (0.04%). That leaves out 1 whose repeat hadn't ended.", "products_less_reactants": {"enthalpy_at_298_K_kJ_per_mol": {"ωB97M-V": 129.8, "PBE0-D3(BJ)": 145.2, "r²SCAN-D4": 151.6, "ωB97M(2)": 141.8, "CCSD(T)": 137.2}, "agreement": "The 5 values agree on its sign. They span 22 kJ/mol, or 17% of ωB97M-V's.", "its_parts_kJ_per_mol": {"ωB97M-V electronic energy": 133.7, "spin–orbit shift": 0.0, "PBE0-D3(BJ) zero-point energy": -8.6, "heating to 298 K": 4.8}, "PBE0-D3(BJ)_entropy_at_298_K_J_per_mol_K": 140, "ωB97M-V_Gibbs_energy_at_1_bar_kJ_per_mol": {"298 K": 88, "500 K": 60, "700 K": 33}, "D3(BJ)_dispersion's_part_of_PBE0's_value_kJ_per_mol": 6.1}, "barrier": {"path": "One step, in the reactant's spin, in which a hydrogen moves from the centre to the ligand, which leaves. No other mechanism was searched, and one may be faster.", "search": "It's the lowest found in 24 tries with the learned potential OrbMol-v2, refined in PBE0-D3(BJ). It was followed downhill to both sides in PBE0-D3(BJ) too.", "check_against_measurements": "This reaction counts as unchecked, as the check had too few cases like it. A check on 9 measured activation energies (of β-hydride elimination from alkyls of B, Al and Ga, and of the decay of SiH4, Si2H6 and GeH4) missed its marks, as only 5 gave a saddle in PBE0. With ωB97M-V added for such saddles, 9 of the same cases give one, and ωB97M-V is off by a mean of 10 kJ/mol (6.3%), and most on Si2H6, whose saddle lies under its products. Its changes between like molecules are 83% off, and too few are clear for a verdict.", "from_the_separate_reactants_to_the_saddle_without_tunnelling": {"enthalpy_at_298_K_kJ_per_mol": {"ωB97M-V": 239.0, "PBE0-D3(BJ)": 223.3, "r²SCAN-D4": 212.4, "ωB97M(2)": 244.3, "CCSD(T)": 235.7}, "agreement": "The 5 values agree on its sign. They span 32 kJ/mol, or 13% of ωB97M-V's.", "its_parts_kJ_per_mol": {"ωB97M-V electronic energy": 246.9, "spin–orbit shift": 0.0, "PBE0-D3(BJ) zero-point energy": -7.8, "heating to 298 K": -0.2}, "PBE0-D3(BJ)_entropy_at_298_K_J_per_mol_K": 5, "ωB97M-V_Gibbs_energy_at_1_bar_kJ_per_mol": {"298 K": 238, "500 K": 236, "700 K": 236}, "D3(BJ)_dispersion's_part_of_PBE0's_value_kJ_per_mol": -0.3}, "saddle_in_PBE0-D3(BJ)": {"imaginary_wavenumber_cm⁻¹": 1108, "breaking": [{"bond": "Ge–H", "length_Å": 1.577, "order": 0.64}, {"bond": "Ge–C", "length_Å": 2.158, "order": 0.78}], "forming": [{"bond": "C–H", "length_Å": 1.488, "order": 0.3}], "moving_hydrogen's_intrinsic_charge_e": 0.12, "centre's_intrinsic_charge_e": 0.14, "atoms_Å": "Ge 0.000 0.000 0.000; H 0.672 -1.137 0.767; H -0.903 0.952 0.873; H -0.658 -0.502 -1.284; C -2.011 -0.396 2.380; C -1.862 -0.167 1.077; H -2.992 -0.522 2.827; H -1.161 -0.480 3.050; H -2.731 -0.029 0.441"}}, "rates": {"method": "Transition-state theory for this one path, with no tunnelling or recrossing. It's capped where the step or its reverse would outrun the collisions of hard spheres 5 Å across. It's the forward rate alone, in the high-pressure limit, so a small molecule at a reactor's pressure can be far slower, and a surface far faster. The rates aren't checked against measurements, and an error of 10 kJ/mol changes one 8-fold at 300 °C. The methods share their entropies, whose error can be tenfold too, and isn't in the spread.", "200 °C": {"log10_of_the_rate_per_s": {"ωB97M-V": -13.1, "PBE0-D3(BJ)": -11.4, "r²SCAN-D4": -10.2, "ωB97M(2)": -13.7, "CCSD(T)": -12.8}, "spread_across_methods_in_powers_of_ten": 3.5, "in_ωB97M-V": {"set_by": "the saddle", "ΔH_kJ_per_mol": 239, "log10_of_the_prefactor_of_exp(−ΔH/RT)_per_s": 13.2}}, "300 °C": {"log10_of_the_rate_per_s": {"ωB97M-V": -8.4, "PBE0-D3(BJ)": -7.0, "r²SCAN-D4": -6.0, "ωB97M(2)": -8.9, "CCSD(T)": -8.1}, "spread_across_methods_in_powers_of_ten": 2.9, "in_ωB97M-V": {"set_by": "the saddle", "ΔH_kJ_per_mol": 238, "log10_of_the_prefactor_of_exp(−ΔH/RT)_per_s": 13.3}}, "400 °C": {"log10_of_the_rate_per_s": {"ωB97M-V": -5.1, "PBE0-D3(BJ)": -3.9, "r²SCAN-D4": -3.1, "ωB97M(2)": -5.6, "CCSD(T)": -4.9}, "spread_across_methods_in_powers_of_ten": 2.5, "in_ωB97M-V": {"set_by": "the saddle", "ΔH_kJ_per_mol": 238, "log10_of_the_prefactor_of_exp(−ΔH/RT)_per_s": 13.3}}}, "species": [{"species": "GeH3(vinyl)", "name": "vinylgermane", "formula": "C2H6Ge", "spin": "singlet", "starts_relaxed": {"by the learned potential": 24, "by DFT, until clearly higher": 1}, "in_PBE0-D3(BJ)": {"bonds_to_the_centre": [{"ligand": "H", "count": 3, "distances_Å": {"Ge–H": 1.528}, "bond_order": 0.97, "relaxed_force_constant_N_per_m": 268, "ligand's_intrinsic_charge_e": -0.09}, {"ligand": "vinyl", "count": 1, "distances_Å": {"Ge–C": 1.931}, "bond_order": 0.94, "relaxed_force_constant_N_per_m": 277, "ligand's_intrinsic_charge_e": -0.22}], "angles_degrees": {"C–Ge–H": [109, 111], "H–Ge–H": [108, 109, 110]}, "centre's_charge_e": {"intrinsic": 0.5, "Bader": 1.45}, "dipole_moment_D": 0.58, "highest_filled_level_eV": -7.93, "orbital_gap_eV": 7.56, "zero_point_energy_kJ_per_mol": 171.3, "entropy_at_298_K_J_per_mol_K": 299, "strongest_harmonic_infrared_bands_[cm⁻¹,km/mol]": [[657, 72], [837, 153], [993, 36], [2140, 224], [2151, 118]], "atoms_Å": "Ge 0.000 0.000 0.000; H 1.119 -0.600 0.851; H 0.343 1.449 -0.351; H -0.125 -0.787 -1.306; C -1.721 -0.591 2.227; C -1.647 -0.083 1.003; H -2.657 -0.630 2.777; H -0.849 -0.990 2.735; H -2.550 0.305 0.538"}}, {"species": "GeH2", "name": "germylene", "formula": "H2Ge", "spin": "singlet", "spins_tried": ["singlet", "triplet"], "starts_relaxed": {"by the learned potential": 18, "by DFT, until clearly higher": 6}, "in_PBE0-D3(BJ)": {"bonds_to_the_centre": [{"ligand": "H", "count": 2, "distances_Å": {"Ge–H": 1.589}, "bond_order": 0.99, "relaxed_force_constant_N_per_m": 214, "ligand's_intrinsic_charge_e": -0.1}], "angles_degrees": {"H–Ge–H": [91]}, "centre's_charge_e": {"intrinsic": 0.2, "Bader": 0.81}, "dipole_moment_D": 0.24, "highest_filled_level_eV": -6.96, "orbital_gap_eV": 3.93, "zero_point_energy_kJ_per_mol": 28.4, "entropy_at_298_K_J_per_mol_K": 220, "strongest_harmonic_infrared_bands_[cm⁻¹,km/mol]": [[932, 56], [1906, 318], [1917, 357]], "atoms_Å": "Ge 0.000 0.000 0.000; H 1.074 0.072 -1.170; H 0.936 -0.985 0.825"}}, {"species": "C2H4", "name": "ethylene", "formula": "C2H4", "smiles": "C=C", "spin": "singlet"}], "run_times": ["search over shapes, conformers and spins, with the learned potential OrbMol-v2, 3 runs (3 to 9 atoms): 14 to 41 s each on 4 vCPUs (AMD EPYC).", "PBE0-D3(BJ) relaxations and vibrations, in the DFT code, 3 runs (3 to 9 atoms): 10 to 97 s each on 4 vCPUs (AMD EPYC).", "single points in four functionals, with PBE0's charges and bond orders, in the DFT code, 4 runs (3 to 9 atoms): 13 to 62 s each on 4 vCPUs (AMD EPYC).", "CCSD(T) in a triple-zeta basis, and MP2 in a quadruple-zeta one, in the DFT code, 2 runs (9 atoms): 24 to 26 s each on 8 vCPUs (AMD EPYC).", "CCSD(T) in a triple-zeta basis, and MP2 in a quadruple-zeta one, in the DFT code, 2 runs (3 to 6 atoms): 5 s each on 4 vCPUs (AMD EPYC).", "search for the saddle point, with the learned potential OrbMol-v2 (9 atoms): 114 s on 4 vCPUs (AMD EPYC).", "PBE0-D3(BJ) saddle search and vibrations, in the DFT code (9 atoms): 278 s on 4 vCPUs (Intel Xeon)."]}